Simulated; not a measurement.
{"formula": "Cu2FeScO4", "space_group": "P-3m1", "property": "electric field gradients and quadrupole couplings", "method": {"name": "r²SCAN+U (U = 2.5 eV on Fe)", "program": "dft", "known_error": "In our tests on 74 crystals, none a known magnet or with a U, 83 quadrupole couplings lay typically 10% from the measured ones, but small ones can be far off, and in four salts with nearly degenerate d orbitals Fe's Mössbauer splittings were mostly 1.6 to 3 times too large."}, "notes": ["The gradients are for atoms at rest. Vzz is the tensor's principal value of largest size. A coupling is the size of eQVzz/h, for the isotope's tabulated quadrupole moment Q (Stone, IAEA, INDC(NDS)-0833, 2021). A site's number counts its element's sites in the structure's order.", "The gradients are those of the magnetic state, whose order, uneven filling of the orbitals or slight distortion can give a site a gradient or an asymmetry that the structure's symmetry forbids. Where it makes a site's atoms differ, the largest is given. An NQR line leaves out the hyperfine field of that order, which would split it.", "The remaining notes are on the crystal's structure and ground state.", "r²SCAN binds monovalent Cu in oxides too weakly against divalent Cu and the metal, by about 0.1 eV for each Cu atom in our test against measurement. So it makes Cu₂O unstable against CuO and Cu, though the real one is stable.", "In our tests on oxides, the gap in r²SCAN with a U missed measured ones by 0.5 eV on average, and was about as often too wide as too narrow.", "r²SCAN+U can choose the wrong magnetic order, or give one to a crystal that really has none."], "caution": "The crystal's structure or ground state is in some doubt; see the notes after the results.", "structure": {"cell": {"a": 3.137, "c": 11.36}, "sites": [["Cu", "2d", "1/3", "2/3", 0.2467], ["Fe", "1a", 0, 0, 0], ["Sc", "1b", 0, 0, 0.5], ["O", "2d", "1/3", "2/3", 0.0865], ["O", "2d", "1/3", "2/3", 0.4075]], "relaxed_in": "r²SCAN+U (U = 2.5 eV on Fe)", "starting_structure": "a calculated one from the Open Quantum Materials Database"}, "values": {"sites": {"Cu": {"Vzz_1e21_V_per_m2": -8.42, "asymmetry": 0.02, "Vzz_axis": "along c (towards a neighbouring O)", "isotope": "63Cu", "quadrupole_coupling_size_MHz": 44.8, "highest_NQR_line_MHz": 22.4}, "Fe": {"Vzz_1e21_V_per_m2": 4.64, "asymmetry": 0.01}, "Sc": {"Vzz_1e21_V_per_m2": 2.88, "asymmetry": 0.0, "isotope": "45Sc", "quadrupole_coupling_size_MHz": 15.3, "highest_NQR_line_MHz": 3.29}, "O1": {"Vzz_1e21_V_per_m2": 1.97, "asymmetry": 0.34, "isotope": "17O", "quadrupole_coupling_size_MHz": 1.22, "highest_NQR_line_MHz": 0.359}, "O2": {"Vzz_1e21_V_per_m2": 4.42, "asymmetry": 0.01, "isotope": "17O", "quadrupole_coupling_size_MHz": 2.74, "highest_NQR_line_MHz": 0.822}}}, "ground_state": {"method": "r²SCAN+U", "program": "dft", "energy_above_hull_meV_per_atom": 26, "magnetic_order": "antiferromagnetic"}, "notes_on_the_results": {"notes": ["Among the atoms of Cu, Vzz lies along 2 different directions.", "By Löwdin's projections, Cu's d orbitals hold 9.64 electrons, and dxy + dx²−y² − (dxz + dyz)/2 − dz² is +0.31, with z along the axis of Vzz. These counts move charge from anions to cations, so they compare only between sites with like neighbours, and to about 0.03 electron. A positive imbalance makes Vzz more positive, but uneven p orbitals, which aren't counted, often outweigh it.", "The remaining notes are on the crystal's structure and ground state.", "In its magnetic order, a distortion shifts atoms by up to 0.01 Å, which is averaged out in the structure that is given."]}, "run_times": {"this_property": ["r²SCAN+U single point with electric field gradients (32 atoms, 144 k-points, spin-polarised): 41 s on 16 vCPUs (AMD EPYC).", "r²SCAN+U single point (32 atoms, 144 k-points, spin-polarised): 63 s on 16 vCPUs (AMD EPYC).", "Together these used 28 vCPU-minutes."]}}